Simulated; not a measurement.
{"defect": "a dangling bond on O, backed by two Hf", "passivant": "F in place of the O", "place": "1.2 Å into the amorphous HfO₂ from interface 2, monolayer MoS₂ over amorphous HfO₂", "stack": "amorphous HfO₂ on monolayer MoS₂", "series": ["one dangling bond's passivants (at H195, a dangling bond on O, backed by two Hf) in a stack of amorphous HfO₂ on monolayer MoS₂, by the passivant", "F in place of the O on the dangling bonds in a stack of amorphous HfO₂ on monolayer MoS₂"], "model": "The clean cell has 198 atoms and is 12.7 × 11.0 Å in the plane. It repeats 6 Å of monolayer MoS₂ and 13 Å of amorphous HfO₂, with no vacuum. The periodic stack alternates unstrained monolayer MoS₂ with amorphous HfO₂, whose outermost O atoms are 11 Å apart, across van der Waals gaps. One S atom has a weak bond of 2.9 Å to an exposed Hf. The oxide's faces have 2.9 hydroxyl groups per nm². The oxide was melted and quenched alone, between flat walls, on the learned potential NEP89, and then annealed on the learned potential PET-MAD, while a restraint kept the film from polarising along the normal. This one was chosen from 8 that r²SCAN+rVV10 relaxed, by their energies, gaps, built-in fields and odd coordinations. r²SCAN+rVV10 aged it by keeping whichever of 252 local disturbances lowered it without ordering the glass further, and relaxed its atoms and its period. It is one model of many possible local structures.", "method": "Plane-wave PAW DFT in our DFT code, with waves that fade out about a cutoff of 510 eV and end at 561, the one k-point (¼, ¼, ¼) and 0.01 eV of Gaussian smearing. The meta-GGA r²SCAN and the screened hybrid HSE06 each relaxed all the atoms, at a fixed lattice. In this stack r²SCAN has rVV10 and HSE06 has D3(BJ), and the others have no dispersion. In the model that corrects for periodic images, the sheet has its bulk crystal's permittivities over one layer's spacing, and a further 0.6 Å of vacuum, with smoothed edges, parts it from the insulator on each side. That width was fitted to the far atoms' potentials in 58 charged states of such stacks with glasses, and in five with h-BN. The learned potential PET-MAD, which knows no charge, relaxed 9 starts of the bare defect and 11 with the passivant, and proposed their forms. Rough neutral single points, and then the relaxed states' orbitals, suggested which charges could be stable with the Fermi level between about -0.9 and 3.7 eV on HSE06's scale below. No charge past ±4 was tried, nor past ±2 in a cell that differs from the clean one only by an O atom or an added H. r²SCAN relaxed the likeliest forms, and any that were built by rule, with the charge +1, 0 or −1 when bare and 0 with the passivant. HSE06 relaxed the lowest of them, and further starts. Each charge's lowest state was then solved again with a free spin and a search for lower electronic states. A charge counts only if it stays at the defect, and its periodic images are removed by this study's own solution of Komsa and Pasquarello's model for layered dielectrics. The single points are only of the charges that HSE06 holds. So small a cell can't show a shallow level. A layer's band edges are calculated apart, in the same functional on a k-mesh, and lined up by the potential at its inner atoms. They are the bulk material's, and lack a thin layer's confinement, though a monolayer's are those of the lone sheet. A crystal's have r²SCAN's shift from spin–orbit coupling, which nothing else has, and a glass's lie in the tails of its bands. No energy has vibrations or temperature.", "known_errors": "Against 10 measured activation energies of H₂'s reaction with dangling bonds and of the H's loss, with zero-point terms, HSE06 was 0.35 eV off on average (16% of their size). That missed our marks, but beat predicting no change between like cases. The others' mean misses were: HISS 0.36 eV (17%), r²SCAN 0.39 eV (18%). At the Si and Ge of a channel, its barriers counted from H₂ in the gas were on average 0.33 eV too low (21%), and its energies to free an H atom 0.48 eV too high (18%). Some of the measured barriers count from H₂ dissolved in the oxide, which could move that first error by 0.1 eV (6%) either way. Those are all in Si, SiGe, SiC or SiO₂, and no other material's, passivant's or step's energy was checked. r²SCAN's anharmonic X–H stretches were on average 2.6% from 12 measured ones, some of them on free surfaces. That failed our check, as it did no better between like cases than predicting no change. Against 10 measured levels of dangling bonds at Si and SiC under SiO₂, HSE06 was 0.58 eV off on average (28% of the gap). That failed our check, as it did no better between like cases than predicting no change. On Si its +1/0 levels were on average 0.31 eV too low (28%), and its 0/−1 levels 0.13 eV too high (12%). On SiC those of a C adatom over a second-layer C, which may not be the measured centre, were 2.01 eV too high (62%). Against 46 measured levels of main-group defects in bulk crystals, placed in the middle of such stacks' channels, HSE06 gave a value for 43, and was 0.13 eV off on average (7% of the gap). That missed our marks, but beat predicting no change between like cases. Against 24 measured levels of transition metals placed likewise, HSE06 was 0.18 eV off on average (13% of the gap). That passed our check. Against 9 measured levels in insulators, which are less surely assigned, HSE06 gave a value for 7, and was 0.54 eV off on average (8% of the insulator's calculated gap), mostly too low. That missed our marks, but beat predicting no change between like cases. Against 36 measured valence offsets at insulators, HSE06 was 0.73 eV off on average (36% of their size), mostly too low. That missed our marks, but beat predicting no change between like cases. HSE06's isotropic hyperfine couplings were a median of 22% from 9 measured ones. That missed our marks, but beat predicting no change between like cases. A 4×4 k-mesh moved r²SCAN's formation energies of seven defects by up to 0.03 eV (about 1%) in a stack on Si that is 12 Å wide, and a Si vacancy's by 0.18 eV (about 5%) in one of 11 Å. The search for forms had one round unless the method says two, and it can miss a lower one, above all in a glass. After one round, a harder search put some charge over 0.1 eV lower in r²SCAN in 18 of 70 random defects, by 0.55 eV on average (19% of those formation energies) and up to 1.3. After two, a third round did so in 8 of 50 others, by 0.47 eV on average (23% of those formation energies) and up to 1.0. A state with fewer than two unpaired electrons had our DFT code's light search for lower electronic states, and its standard one lowered none of 180 such states. In 139 defects, VASP's r²SCAN levels on the same structures differed by 0.02 eV on average (0.8% of the first layer's HSE06 gap). In 73 cases drawn at random, a wider search from another seed found a passivated form over 0.1 eV lower in r²SCAN for 21, by up to 3.44 eV (74% of its binding energy). In 69 cases, VASP's r²SCAN binding energy on the same structures differed by 0.03 eV on average (0.5%).", "notes": ["Where a charge has rebonded, that goes into its binding and reaction energies too.", "Bare: In HSE06's charge +1 every held start rebonded, so that the defect left the site at which it was made, or spread into the glass. A level to a charge that stayed includes that rearrangement, which needn't be undone when the carrier returns.", "Bare: The defect may have further levels in its own layer's wider gap, since a charge whose orbital lies in the bands of monolayer MoS₂ can't be kept on it here.", "With the passivant: No other charge was run, as no form had an orbital at the defect that could take one in that range. This cell can't show a shallow level.", "With the passivant: The defect may have further levels in its own layer's wider gap, since a charge whose orbital lies in the bands of monolayer MoS₂ can't be kept on it here."], "conventions": "Edges, levels and orbitals count from each functional's own valence edge of monolayer MoS₂, where that layer comes nearest to the bare defect. A built-in field makes that edge vary with depth, which moves any energy that changes the charge. A binding energy is what it takes to remove the passivant, and a reaction energy is negative where passivation gives energy off. An energy at an edge or at mid-gap has the Fermi level there in monolayer MoS₂, and each defect in its lowest held charge. Atoms keep their numbers in the clean stack, added ones follow those, and z runs across the layers. Each near atom is at its periodic image nearest the defect, so a bond may cross the cell's edge. An IAO charge is an atom's charge in our DFT code's intrinsic atomic orbitals.", "band_edges_eV": {"HSE06": {"monolayer MoS₂": {"valence": 0.0, "conduction": 2.12}, "amorphous HfO₂": {"valence": -0.9, "conduction": 4.65}}, "HISS": {"monolayer MoS₂": {"valence": 0.0, "conduction": 2.14}, "amorphous HfO₂": {"valence": -1.33, "conduction": 5.03}}, "TASK": {"monolayer MoS₂": {"valence": 0.0, "conduction": 1.76}, "amorphous HfO₂": {"valence": -0.41, "conduction": 4.91}}, "r²SCAN": {"monolayer MoS₂": {"valence": 0.0, "conduction": 1.73}, "amorphous HfO₂": {"valence": -0.5, "conduction": 3.92}}}, "reaction_energy_at_mid-gap_eV": {"exchanging atoms with F₂ molecules and O₂ molecules": {"HSE06": -2.61, "HISS": -2.9, "r²SCAN": -2.41}}, "effect on the gap of monolayer MoS₂": {"bare, it has a deep level in the gap, with a charge that has rebonded; with the passivant, it is neutral across the gap": ["HSE06", "HISS"], "bare, it has a deep level in the gap; with the passivant, it is neutral across the gap": ["r²SCAN"]}, "lowest_held_charges_as_the_Fermi_level_rises_through_that_gap": {"bare": {"HSE06": ["+1", "−1"], "HISS": ["+1", "−1"], "TASK": ["+1", "−1"]}, "passivated": {"HSE06": ["0"], "HISS": ["0"], "r²SCAN": ["0"]}}, "charge_transition_levels_eV": {"bare": {"+1/0, which are never the lowest together in HSE06": {"HSE06": 0.92, "HISS": 1.03, "TASK": 0.49}, "+1/−1": {"HSE06": 0.59, "HISS": 0.66, "TASK": 0.25}, "0/−1, which are never the lowest together in HSE06": {"HSE06": 0.25, "HISS": 0.28, "TASK": 0.01, "r²SCAN": 0.02}}, "passivated": "No deep level was found."}, "agreement_of_the_functionals": {"all_give_the_reaction_with_the_elements_one_sign": true, "all_give_one_effect_on_the_gap": false}, "bare_at_mid-gap_in_HSE06": [{"charge": "−1", "net_spin_moment_mu_B": 0, "atoms": [{"atom": "O101", "bonds_angstrom": {"Hf85": 1.975, "Hf78": 2.022}, "bond_angles_degrees": [112.3], "iao_charge": -0.81, "iao_charge_in_the_clean_stack": -0.8}], "largest_move_of_a_host_atom_angstrom": {"within 5 Å": 0.25, "beyond": 0.08}, "included_correction_for_periodic_images_eV": 0.06}], "passivated_in_HSE06": [{"charge": "0", "net_spin_moment_mu_B": 0, "atoms": [{"atom": "F199", "bonds_angstrom": {"Hf85": 2.154, "Hf78": 2.18}, "bond_angles_degrees": [108.6], "iao_charge": -0.54}], "new_bonds_angstrom": {"Hf78–F199": 2.18, "Hf85–F199": 2.15}, "largest_move_of_a_host_atom_angstrom": {"within 5 Å": 0.18, "beyond": 0.07}, "included_correction_for_periodic_images_eV": 0.0, "near_atoms_angstrom": {"F199": [0.0, 0.0, 0.0], "Hf85": [-1.86, -0.06, -1.08], "Hf78": [1.53, -0.98, -1.2], "O150": [-0.38, -1.52, -1.95], "O152": [-0.44, 1.73, -2.12], "S25": [-1.22, 0.76, 2.61], "O96": [2.17, 0.89, -2.04], "O158": [-2.4, -2.06, -0.49], "O181": [-2.62, 1.86, -0.72], "S22": [0.37, -2.0, 2.6], "S37": [1.96, 0.75, 2.58], "O156": [2.12, -2.61, -0.38], "O109": [-0.05, 3.5, -0.41], "O97": [3.5, -0.4, -0.31], "Hf49": [1.38, 2.86, -1.91], "O151": [-2.26, -0.24, -3.03], "O111": [2.17, -1.52, -3.0]}}], "run_times": ["r²SCAN relaxation in our DFT code (198 atoms): 98 s on 16 vCPUs (AMD EPYC).", "search of the defect's forms with the learned potential PET-MAD, 2 runs (197 atoms): 90 to 103 s each on 16 vCPUs (AMD EPYC, Intel Xeon).", "r²SCAN single point with a search for lower states in our DFT code (198 atoms): 454 s on 16 vCPUs (AMD EPYC).", "r²SCAN rough single points on the proposed forms in our DFT code, 2 runs (197 atoms): 54 to 197 s each on 16 vCPUs (AMD EPYC, AMD EPYC 9755).", "r²SCAN relaxation in our DFT code, 8 runs (197 atoms): 13 to 22 s each on one H100.", "r²SCAN single point with a search for lower states in our DFT code, 3 runs (197 atoms): 16 to 25 s each on one H100.", "HSE06 relaxation in our DFT code (198 atoms): 648 s on 16 vCPUs (AMD EPYC).", "HSE06 single point with a search for lower states in our DFT code (198 atoms): 58 s on one H200.", "HSE06 relaxation in our DFT code, 4 runs (197 atoms): 19 to 45 s each on one H100.", "HSE06 single point with a search for lower states in our DFT code, 4 runs (197 atoms): 52 to 70 s each on one H100.", "HISS single point with a search for lower states in our DFT code, 5 runs (197 to 198 atoms): 80 to 98 s each on one H100.", "TASK single point with a search for lower states in our DFT code, 3 runs (197 atoms): 17 to 31 s each on one H100.", "TASK single point with a search for lower states in our DFT code (198 atoms): 451 s on 16 vCPUs (AMD EPYC)."]}